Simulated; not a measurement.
{"formula": "La4YTe5", "space_group": "I4/mmm", "property": "Bader charges", "method": {"name": "r²SCAN+rVV10, with Bader's analysis of the density", "program": "our DFT code", "known_error": "In our tests on over 100 crystals, our DFT code's and VASP's mean charges of an element differed by 0.01 e in the median, and by about 0.3 e at most, in perchlorates, where our DFT code's match a calculation with all the electrons."}, "notes": ["Sites are numbered by element in the order of the structure's list, and are given only where an element's atoms differ by 0.05 e or more.", "A Bader charge is not an oxidation state: in a salt it's usually smaller, and in an alloy it also counts how the atoms share the space.", "Our own script averages the atoms' charges, and gives any maximum of the density on a bond between two like atoms of a non-metal or metalloid to those atoms.", "Electrons between the atoms, as in an electride, count as an atom's unless the density has a maximum there.", "The values leave out spin–orbit coupling.", "The remaining notes are on the crystal's structure and ground state.", "Another structure of this formula, one from Alexandria in space group I4/m, lies 6 meV per atom below the crystal."], "values": {"mean_charges_e": {"La": 1.47, "Y": 1.69, "Te": -1.51}, "charges_of_unlike_sites_e": {"Te1": -1.53, "Te2": -1.54, "Te3": -1.48}, "mean_basin_volumes_Å3": {"La": 24.6, "Y": 18.3, "Te": 42.2}}, "structure": {"cell": {"a": 4.527, "c": 32.003}, "sites": [["La", "4e", 0, 0, 0.1964], ["La", "4e", 0, 0, 0.3989], ["Y", "2a", 0, 0, 0], ["Te", "2b", 0, 0, 0.5], ["Te", "4e", 0, 0, 0.0954], ["Te", "4e", 0, 0, 0.2979]], "relaxed_in": "r²SCAN+rVV10", "starting_structure": "a calculated one from the Alexandria database"}, "ground_state": {"method": "r²SCAN+rVV10", "program": "our DFT code", "energy_above_hull_meV_per_atom": 20, "magnetic_order": "none"}, "run_times": {"this_property": ["Our DFT code, r²SCAN+rVV10 single point with Bader charges (10 atoms, 256 k-points): 40 s on 4 vCPUs (AMD EPYC)."]}}